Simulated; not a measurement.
{"formula": "FrOsF6", "space_group": "R-3m", "property": "Mössbauer parameters", "of": {"nucleus": "189Os"}, "method": {"name": "r²SCAN", "program": "dft", "known_error": "These runs use the DFT code's usual PAW data, as the ground state did."}, "notes": ["The parameters are for atoms at rest. Velocities are for the γ ray of 36.2 keV. The coupling is eQVzz, for the ground level's tabulated quadrupole moment Q of +860 mb (Stone, IAEA, INDC(NDS)-0833, 2021).", "The hyperfine field rests on the calculated magnetic order, leaves out its orbital and dipolar parts, which can be as large, and isn't given as a value. It has hardly been tested at this nucleus, and may be several times off.", "The isomer shift is against a source of ¹⁸⁹Ir, from the density at the nucleus by a straight line that is fitted to the measured shifts of 5 sites. So few sites, none of them in an alloy, make the known error itself unsure, and three of them are complex ions, which we calculated in salts of our own choice. We haven't compared this nucleus's calculated couplings with measured ones.", "Spin–orbit coupling is left out, which can move the gradients at and beside Os. In our tests it moved some heavy elements' by next to nothing, and Bi's in Bi₂Se₃ by over half.", "The gradients are those of the magnetic state, whose order, uneven filling of the orbitals or slight distortion can give a site a gradient or an asymmetry that the structure's symmetry forbids.", "The gradient at Os depends on how its open d shell is filled, which spin–orbit coupling, left out here, can change. In our tests on four salts of Fe with nearly degenerate d orbitals, the splittings were mostly 1.6 to 3 times too large.", "The remaining notes are on the crystal's structure and ground state.", "Nearly all the compounds of Fr from which the hull is built are copies of like elements' compounds, so a missing competing phase is likelier than usual.", "With spin–orbit coupling a gap in r²SCAN is usually too narrow, so it needn't be nearer the real one than the gap without.", "The magnetic orders were compared without spin–orbit coupling, which is strong on Os, and can change which is lowest.", "r²SCAN can choose the wrong magnetic order, or give one to a crystal that really has none."], "caution": "The crystal's structure or ground state is in some doubt; see the notes after the results.", "structure": {"cell": {"a": 8.15, "c": 8.196}, "sites": [["Fr", "3a", 0, 0, 0], ["Os", "3b", 0, 0, 0.5], ["F", "18h", 0.1083, 0.8917, 0.6355]], "relaxed_in": "r²SCAN", "starting_structure": "a guess, made by putting other elements into another crystal's structure, with its cell estimated from like compounds, by learned potentials and a fit to DFT's volumes"}, "values": {"sites": {"Os": {"isomer_shift_mm_per_s": 0.22, "quadrupole_coupling_mm_per_s": -1.35, "Vzz_1e21_V_per_m2": -1.89, "asymmetry": 0, "Vzz_axis": "along c", "contact_hyperfine_field_T": null}}}, "ground_state": {"method": "r²SCAN", "program": "dft", "energy_above_hull_meV_per_atom": 0, "magnetic_order": "antiferromagnetic"}, "notes_on_the_results": {"notes": ["At Os the calculation gives a contact hyperfine field of size 134.2 T.", "By Löwdin's projections in the DFT code, Os's d orbitals hold 5.35 electrons, and dxy + dx²−y² − (dxz + dyz)/2 − dz² is +0.01, with z along the axis of Vzz. These counts move charge from anions to cations, so they compare only between sites with like neighbours, and to about 0.03 electron. A positive imbalance makes Vzz more positive, but uneven p orbitals, which aren't counted, often outweigh it.", "The remaining notes are on the crystal's structure and ground state.", "Without a U, the gap in r²SCAN of a compound with moments on an open d shell can be several times too narrow."]}, "run_times": {"this_property": ["r²SCAN single point with electric field gradients (16 atoms, 5×5×5 k-mesh, spin-polarised): 62 s on 4 vCPUs (Intel Xeon).", "r²SCAN single point (16 atoms, 5×5×5 k-mesh, spin-polarised): 22 s on 16 vCPUs (Intel Xeon).", "Together these used 10 vCPU-minutes."]}}